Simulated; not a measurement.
{"material": "amorphous Al₅₀La₃₀Y₁₃Ti₇ oxide", "nominal_atomic_percent": {"Al": 19.72, "La": 11.83, "O": 60.55, "Ti": 2.76, "Y": 5.13}, "how_its_cells_were_made": "The learned potential PET-MAD-S 1.6 cooled 6 melts of about 98 atoms (starting temperature 3400 to 3900 K) at 74 to 86 K/ps, with its pressure corrected to DFT's, to 45% of their starting temperature, and then to 300 K in a few ps. VASP, in r²SCAN+rVV10 without spin, then relaxed each glass's atoms and volume at 0 K. Springs kept the hot anions from pairing. So fast a quench leaves more disorder than a real glass has, and the composition may really crystallise or unmix.", "cell": "Number 2 of 6. One cell's values scatter about the glass's.", "atoms_in_the_cell": {"Al": 20, "La": 11, "O": 60, "Ti": 3, "Y": 5}, "structure": {"method": "A learned potential's quench, last relaxed in r²SCAN+rVV10 by our DFT code.", "cubic_cell_side_angstrom": 10.998, "positions_angstrom": {"Al": [[1.52, 9.53, 3.72], [3.23, 3.32, 4.84], [4.26, 4.55, 8.57], [9.86, 5.07, 5.49], [8.69, 6.41, 10.62], [10.14, 3.8, 10.39], [9.83, 10.57, 3.02], [7.27, 5.53, 7.4], [2.7, 7.73, 1.48], [10.93, 10.02, 6.06], [1.48, 1.83, 0.04], [4.6, 8.4, 3.58], [5.82, 4.81, 10.7], [10.06, 1.17, 0.91], [4.56, 6.12, 5.4], [7.7, 2.2, 9.95], [2.39, 0.62, 5.79], [9.02, 2.87, 7.37], [5.19, 10.38, 5.24], [1.35, 7.12, 5.92]], "La": [[3.32, 8.94, 7.38], [6.83, 10.24, 1.57], [7.47, 3.01, 2.23], [10.67, 9.13, 0.12], [3.42, 4.65, 1.81], [7.49, 7.95, 5.17], [0.19, 2.54, 4.18], [1.73, 6.31, 9.7], [10.18, 6.22, 2.51], [4.48, 1.47, 10.0], [5.79, 2.45, 6.27]], "O": [[10.05, 1.35, 2.66], [9.2, 10.51, 1.28], [8.51, 1.87, 0.45], [9.16, 4.85, 0.42], [0.23, 6.11, 5.08], [6.33, 8.49, 3.04], [2.82, 8.58, 3.04], [4.45, 2.19, 4.27], [2.67, 4.97, 8.03], [0.37, 4.45, 9.37], [4.27, 7.61, 9.14], [0.08, 9.32, 2.74], [8.81, 1.17, 6.94], [5.8, 5.42, 8.62], [0.55, 0.36, 0.31], [1.71, 6.28, 1.43], [9.72, 4.27, 3.88], [8.81, 6.12, 6.45], [5.98, 1.42, 1.84], [1.01, 7.54, 7.63], [2.12, 1.94, 9.43], [2.91, 2.23, 1.01], [4.68, 6.54, 3.67], [10.43, 6.96, 10.06], [4.0, 0.14, 6.28], [9.39, 9.26, 6.49], [8.19, 6.46, 3.55], [0.03, 2.77, 0.5], [6.76, 6.3, 10.84], [1.28, 10.82, 6.87], [10.38, 3.61, 6.49], [4.29, 4.4, 5.66], [9.4, 9.42, 9.24], [6.76, 8.44, 7.83], [6.18, 6.22, 6.13], [8.1, 6.41, 8.87], [4.39, 7.53, 1.13], [3.07, 6.92, 5.95], [2.15, 3.75, 3.55], [4.04, 4.69, 10.39], [8.77, 7.49, 1.06], [6.43, 3.24, 10.42], [4.85, 10.32, 3.55], [2.25, 8.58, 10.99], [4.37, 10.52, 0.78], [1.04, 8.8, 5.26], [2.13, 2.37, 5.89], [2.08, 0.19, 4.06], [8.24, 10.25, 3.76], [4.51, 2.87, 8.11], [6.72, 10.87, 5.96], [10.32, 0.16, 4.83], [7.56, 3.79, 7.09], [5.78, 4.61, 1.59], [4.94, 8.66, 5.41], [9.15, 2.9, 9.14], [7.73, 2.04, 4.51], [6.83, 0.89, 9.21], [3.92, 10.26, 9.2], [6.15, 8.89, 10.48]], "Ti": [[6.15, 7.47, 9.25], [8.34, 0.53, 5.16], [4.18, 9.12, 10.63]], "Y": [[6.58, 6.68, 2.02], [7.85, 10.34, 8.12], [1.45, 3.24, 7.91], [3.9, 0.95, 2.55], [9.79, 7.59, 8.01]]}}, "density": {"method": "The volume that VASP's r²SCAN+rVV10 gave after the learned potential's quench.", "known_error": "It was 4% from the measured density (root mean square) in 45 oxide glasses and dense films.", "g_per_cm3": 4.51}, "thermal_conductivity": {"method": "Calculated by the harmonic theory of Allen and Feldman, in r²SCAN+rVV10 without spin, by our plane-wave PAW DFT code. That relaxed the cell's atoms again at its volume, to 0.003 eV/Å, and found its force constants by perturbation theory, at 500 eV and Γ. They were interpolated to 4×4×4 wavevectors, with the long-ranged forces of the Born charges. A mode's diffusivity sums its couplings to the others by the heat flux, and we gave that sum's delta function a Gaussian's standard deviation of 1.2 meV, which is four spacings of the lower half of the modes. The modes have Bose–Einstein statistics, and the structure is frozen at every temperature. Anharmonicity, the long free paths of sound waves, any electrons' heat and a film's interfaces are left out.", "known_error": "It usually reads low, and it failed its check on films. For about 55 bulk oxide glasses at room temperature, it gave a median 0.8 of the measured value, and 0.65 to 1.1 for eight in ten. About a quarter of those were measured as diffusivities, which we multiplied by our own heat capacities. For 19 oxide and nitride films the median was 0.8 too, but that range was 0.5 to 1.6, and it predicted the changes between one laboratory's films no better than assuming none. In–Zn and In–Ga–Zn oxides read 0.45 to 0.75, and no oxide of Hf or Zr could be checked. Other temperatures are nearly unchecked, and the cold values can be much lower still, as Si₃N₄'s was at 100 K.", "cautions": ["Some of these results are doubtful; see the notes after them."], "at_300_k_w_per_m_k": 0.856, "along_x_y_and_z_at_300_k_w_per_m_k": [0.88, 0.864, 0.825], "by_temperature_w_per_m_k": {"100 K": 0.407, "150 K": 0.574, "200 K": 0.7, "250 K": 0.791, "300 K": 0.856, "400 K": 0.94, "500 K": 0.987, "600 K": 1.02}, "notes_on_the_results": {"cautions": ["In this cell, some interpolated modes away from Γ are imaginary, and are left out."]}}, "dielectric_response": {"method": "Perturbation theory in r²SCAN+rVV10 by our DFT code, on a shifted 2×2×2 mesh, with the ions' part from the harmonic modes at Γ. One soft mode can dominate that part in a cell.", "known_error": "These weren't themselves checked against measurements. In 356 oxide cells both constants were a median 2% above those of a method in VASP, whose static constant erred by about 25% against measured oxides. That one was 1.6 to 1.8 times too high for five of nine films with much La or Zr, and only 0.4 to 0.6 of the four highest measured constants, those of Nb₂O₅, SrTa₂O₆, LaLuO₃ and a bismuth borate.", "electronic_dielectric_constant": 3.5, "static_dielectric_constant": 18.1, "mean_born_charges_e": {"Al": 2.69, "La": 4.05, "O": -2.15, "Ti": 4.16, "Y": 3.64}}, "run_times": ["r²SCAN+rVV10 relaxation, perturbation theory with a field and Allen–Feldman sums in our DFT code (99 atoms): 505 s on 16 vCPUs (AMD EPYC)."]}